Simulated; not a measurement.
{"formula": "YInSe3", "space_group": "R3m", "property": "effective masses", "method": {"name": "r²SCAN+rVV10 without spin–orbit coupling or phonons, as the bare bands' conductivity masses, averaged over each edge's carriers at 300 K", "program": "The DFT code and BoltzTraP2 26.3.1", "known_error": "In our tests against HSE06 with spin–orbit coupling, r²SCAN's mean masses were 8% off for the electrons of 12 semiconductors and 13% off for the holes of nine, which were mostly too light."}, "notes": ["A carrier's mass is the harmonic mean over directions.", "The distance to the next band is the least at one k-point, among the states within 0.1 eV of the edge.", "Spin–orbit coupling on its heavy atoms can change the masses markedly.", "Spin–orbit coupling splits a degenerate valence top, and can make the holes' density-of-states mass lighter."], "caution": "The crystal's structure or ground state is in some doubt; see the notes after the results.", "values": {"electron_mass_mₑ": 0.21, "electron_masses_by_direction_mₑ": {"in the ab plane": 0.2, "along c": 0.23}, "electron_density_of_states_mass_mₑ": 0.2, "effective_density_of_conduction_states_at_300_K_per_cm3": 2.2e+18, "conduction_bottom_at": "Γ", "distance_to_the_next_conduction_band_eV": 2.4, "hole_mass_mₑ": 0.95, "hole_masses_by_direction_mₑ": {"in the ab plane": 0.67, "along c": 5.1}, "hole_density_of_states_mass_mₑ": 1.9, "effective_density_of_valence_states_at_300_K_per_cm3": 6.6e+19, "valence_top_at": "Γ", "distance_to_the_next_valence_band_eV": 0.0}, "structure": {"cell": {"a": 4.138, "c": 28.933}, "sites": [["Y", "3a", 0, 0, 0], ["In", "3a", 0, 0, 0.1876], ["Se", "3a", 0, 0, 0.2752], ["Se", "3a", 0, 0, 0.4822], ["Se", "3a", 0, 0, 0.7157]], "relaxed_in": "r²SCAN+rVV10", "starting_structure": "a calculated one from the Open Quantum Materials Database"}, "ground_state": {"method": "r²SCAN+rVV10", "program": "dft", "energy_above_hull_meV_per_atom": 26, "magnetic_order": "none"}, "notes_on_the_results": {"notes": ["Two bands meet at the valence top.", "The remaining notes are on the crystal's structure and ground state.", "At its size, the gap in r²SCAN+rVV10 is typically 20 to 40% too narrow, by our tests, and can be under half the real one."]}, "run_times": {"this_property": ["r²SCAN+rVV10 single point with band energies, 4 runs (5 atoms, 100 k-points): from 11 s (bands at 49 k-points) to 24 s (bands at 191 k-points) on 4 vCPUs (AMD EPYC), summing to 68 s.", "r²SCAN+rVV10 single point with band energies, 2 runs (5 atoms, 100 k-points, bands at 320 k-points): 9 to 13 s each on 16 vCPUs (AMD EPYC).", "BoltzTraP2, band interpolation and Boltzmann transport (5 atoms, 4 bands, 424 irreducible k-points): 26 s on 4 vCPUs (Intel Xeon).", "Together these used 12 vCPU-minutes."]}}